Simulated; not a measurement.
{"formula": "BaRh3P2", "space_group": "C2/m", "property": "plasma frequency and Fermi velocity", "method": {"name": "r²SCAN", "program": "The DFT code and BoltzTraP2 26.3.1", "known_error": "In our tests on 28 metals, its plasma frequencies missed the measured ones by 13% in the median and were mostly too high, most of all in the magnets Fe and FeSn, at 1.7 and 2.6 times the measured."}, "notes": ["BoltzTraP2 interpolated the bands from 1990 irreducible k-points. The sums over the Fermi surface are at 300 K, without spin–orbit coupling. The plasma frequency is Drude's, unscreened. All electrons are taken to have one mean free path λ, which isn't calculated. Correlations that make electrons heavier are left out."], "values": {"plasma_frequency_eV": 2.54, "rms_fermi_velocity_1e5_m_per_s": 3.02, "resistivity_times_mean_free_path_1e-16_ohm_m2": 24.8, "lowest_plasma_frequency_eV": 1.62, "highest_plasma_frequency_eV": 2.94, "resistivity_times_mean_free_path_along_best_axis_1e-16_ohm_m2": 18.1, "resistivity_times_mean_free_path_along_worst_axis_1e-16_ohm_m2": 54.9}, "structure": {"cell": {"a": 14.832, "b": 3.95, "c": 8.399, "beta": 114.34}, "sites": [["Ba", "4i", 0.1416, 0, 0.0671], ["Rh", "4i", 0.0406, 0, 0.3813], ["Rh", "4i", 0.316, 0, 0.565], ["Rh", "4i", 0.3928, 0, 0.3216], ["P", "4i", 0.1809, 0, 0.6366], ["P", "4i", 0.4795, 0, 0.7675]], "relaxed_in": "r²SCAN", "starting_structure": "a calculated one from the Alexandria database"}, "ground_state": {"method": "r²SCAN", "program": "dft", "energy_above_hull_meV_per_atom": 58, "magnetic_order": "none"}, "notes_on_the_results": {"notes": ["The plasma frequency is 2.94 eV at 2° from [10−1], 2.83 along b and 1.62 at 25° from the normal to the ab plane, with a root mean square of 2.54. On their own k-mesh, these sums have 0.50 states per eV and atom at the Fermi level.", "The resistivity times λ is 18.1 × 10⁻¹⁶ Ω m² at 3° from [10−1], 21.1 along b and 54.9 at 26° from the normal to the ab plane, with a harmonic mean of 24.8."]}, "run_times": {"this_property": ["r²SCAN single point with band energies, 8 runs (12 atoms, 200 k-points): from 16 s (bands at 112 k-points) to 35 s (bands at 700 k-points) on 16 vCPUs, summing to 3.2 min.", "BoltzTraP2, band interpolation and Boltzmann transport, 4 runs (12 atoms, 6 bands): from 3 s (112 irreducible k-points) to 17 s (1,990 irreducible k-points) on 4 vCPUs (AMD EPYC), summing to 26 s.", "Together these used 54 vCPU-minutes."]}}